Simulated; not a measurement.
{"formula": "Li4TaNb3O12", "space_group": "R3", "property": "Raman spectrum", "method": {"name": "harmonic modes at Γ, from force constants, Born charges and Raman tensors by perturbation theory in r²SCAN, with Placzek's formula for a powder's areas at 532 nm and 300 K, off resonance", "program": "The DFT code, with our own scripts for the modes, their symmetries and their areas", "known_error": "In our tests on 40 insulators, half of 110 measured Raman lines were met within 1.4%, and nine in ten within 7%; the line of largest area was the one that is measured strongest in 8 of 10 crystals (whose spectra we took from memory), and no efficiency was set against a measured one."}, "notes": ["Strongest means of largest area. Widths aren't calculated, and a narrow line may stand taller.", "Only a few kinds of bond are examined in naming a mode's motion, so it may also stretch others.", "Polar modes are given at their transverse frequencies, with only the Raman area that is scattered within about 15 cm⁻¹ of those. Their longitudinal and oblique waves scatter at other frequencies, and are left out of the lines, the total and the shares.", "The values leave out spin–orbit coupling.", "The remaining notes are on the crystal's structure and ground state.", "In a wide-gap oxide of Ti, V, Nb, Ta, Mo or W, the gap in r²SCAN is typically 0 to 15% below the measured edge of absorption, by our tests."], "caution": "Some of these results are doubtful; see the notes after them.", "structure": {"cell": {"a": 5.137, "c": 27.725}, "sites": [["Li", "3a", 0, 0, 0], ["Li", "3a", 0, 0, 0.248], ["Li", "3a", 0, 0, 0.4984], ["Li", "3a", 0, 0, 0.7486], ["Ta", "3a", 0, 0, 0.3573], ["Nb", "3a", 0, 0, 0.1076], ["Nb", "3a", 0, 0, 0.6077], ["Nb", "3a", 0, 0, 0.8577], ["O", "9b", 0.0099, 0.3783, 0.4732], ["O", "9b", 0.0105, 0.6318, 0.723], ["O", "9b", 0.0101, 0.6316, 0.2232], ["O", "9b", 0.0108, 0.3799, 0.9732]], "relaxed_in": "r²SCAN", "starting_structure": "an ordered model of a disordered alloy, made by putting other elements into a structure from the Materials Project or the Crystallography Open Database and relaxing it with the learned potential PET-OMat"}, "values": {"lines_allowed_by_symmetry": 38, "strongest_line_cm-1": 619, "strongest_line_percent_of_area": 18, "strongest_line_efficiency_1e-9_per_cm_per_sr": 870, "total_efficiency_1e-9_per_cm_per_sr": 4900, "lines": [{"frequency_cm-1": 126, "symmetry": "E", "area_percent_of_strongest": 2, "kinetic_energy_and_motion": "Ta 42%, O 27%, Nb 26%"}, {"frequency_cm-1": 142, "symmetry": "E", "area_percent_of_strongest": 1, "kinetic_energy_and_motion": "Nb 58%, O 37%"}, {"frequency_cm-1": 154, "symmetry": "E", "area_percent_of_strongest": 75, "kinetic_energy_and_motion": "O 65%, Nb 28%"}, {"frequency_cm-1": 171, "symmetry": "A", "area_percent_of_strongest": 9, "kinetic_energy_and_motion": "Ta 51%, Nb 26%"}, {"frequency_cm-1": 194, "symmetry": "A", "area_percent_of_strongest": 1, "kinetic_energy_and_motion": "Nb 66%, Li 18%, O 16%"}, {"frequency_cm-1": 213, "symmetry": "A", "area_percent_of_strongest": "<1", "kinetic_energy_and_motion": "Li 45%, Nb 41%"}, {"frequency_cm-1": 223, "symmetry": "E", "area_percent_of_strongest": 47, "kinetic_energy_and_motion": "O 53%, Nb 29%"}, {"frequency_cm-1": 242, "symmetry": "E", "area_percent_of_strongest": 22, "kinetic_energy_and_motion": "O 74%"}, {"frequency_cm-1": 243, "symmetry": "A", "area_percent_of_strongest": 71, "kinetic_energy_and_motion": "O 69%, Nb 19%"}, {"frequency_cm-1": 246, "symmetry": "E", "area_percent_of_strongest": 19, "kinetic_energy_and_motion": "O 72%, Nb 18%"}, {"frequency_cm-1": 264, "symmetry": "E", "area_percent_of_strongest": 28, "kinetic_energy_and_motion": "O 89%"}, {"frequency_cm-1": 267, "symmetry": "A", "area_percent_of_strongest": 8, "kinetic_energy_and_motion": "Li 74%, O 22%"}, {"frequency_cm-1": 274, "symmetry": "A", "area_percent_of_strongest": 10, "kinetic_energy_and_motion": "Li 63%, O 29%"}, {"frequency_cm-1": 279, "symmetry": "A", "area_percent_of_strongest": 10, "kinetic_energy_and_motion": "Li 63%, O 28%"}, {"frequency_cm-1": 305, "symmetry": "A", "area_percent_of_strongest": 3, "kinetic_energy_and_motion": "O 52%, Li 34%"}, {"frequency_cm-1": 319, "symmetry": "E", "area_percent_of_strongest": 33, "kinetic_energy_and_motion": "O 50%, Nb 24%, Li 22%"}, {"frequency_cm-1": 346, "symmetry": "A", "area_percent_of_strongest": "<1", "kinetic_energy_and_motion": "O 85%"}, {"frequency_cm-1": 348, "symmetry": "A", "area_percent_of_strongest": 1, "kinetic_energy_and_motion": "O 87%"}, {"frequency_cm-1": 350, "symmetry": "A", "area_percent_of_strongest": 2, "kinetic_energy_and_motion": "O 89%"}, {"frequency_cm-1": 352, "symmetry": "E", "area_percent_of_strongest": 2, "kinetic_energy_and_motion": "Li 73%, O 21%"}, {"frequency_cm-1": 363, "symmetry": "E", "area_percent_of_strongest": 2, "kinetic_energy_and_motion": "Li 70%, O 23%"}, {"frequency_cm-1": 366, "symmetry": "E", "area_percent_of_strongest": "<1", "kinetic_energy_and_motion": "Li 67%, O 23%"}, {"frequency_cm-1": 375, "symmetry": "E", "area_percent_of_strongest": 17, "kinetic_energy_and_motion": "Li 80%"}, {"frequency_cm-1": 395, "symmetry": "E", "area_percent_of_strongest": "<1", "kinetic_energy_and_motion": "O 82%, Li 16%"}, {"frequency_cm-1": 398, "symmetry": "E", "area_percent_of_strongest": 1, "kinetic_energy_and_motion": "O 81%, Li 17%"}, {"frequency_cm-1": 400, "symmetry": "A", "area_percent_of_strongest": "<1", "kinetic_energy_and_motion": "O 66%, Nb 24%"}, {"frequency_cm-1": 438, "symmetry": "E", "area_percent_of_strongest": 17, "kinetic_energy_and_motion": "O 98%"}, {"frequency_cm-1": 453, "symmetry": "A", "area_percent_of_strongest": "<1", "kinetic_energy_and_motion": "O 78%"}, {"frequency_cm-1": 461, "symmetry": "A", "area_percent_of_strongest": "<1", "kinetic_energy_and_motion": "O 71%, Nb 16%"}, {"frequency_cm-1": 468, "symmetry": "A", "area_percent_of_strongest": "<1", "kinetic_energy_and_motion": "O 72%, Nb 18%"}, {"frequency_cm-1": 577, "symmetry": "E", "area_percent_of_strongest": 55, "kinetic_energy_and_motion": "O 95%; stretches Nb–O"}, {"frequency_cm-1": 619, "symmetry": "A", "area_percent_of_strongest": 100, "kinetic_energy_and_motion": "O 97%; stretches Nb–O"}, {"frequency_cm-1": 620, "symmetry": "E", "area_percent_of_strongest": 7, "kinetic_energy_and_motion": "O 89%; stretches Nb–O"}, {"frequency_cm-1": 626, "symmetry": "E", "area_percent_of_strongest": 7, "kinetic_energy_and_motion": "O 90%; stretches Nb–O"}, {"frequency_cm-1": 667, "symmetry": "E", "area_percent_of_strongest": 2, "kinetic_energy_and_motion": "O 88%; stretches Nb–O"}, {"frequency_cm-1": 869, "symmetry": "A", "area_percent_of_strongest": "<1", "kinetic_energy_and_motion": "O 93%; stretches Nb–O"}, {"frequency_cm-1": 876, "symmetry": "A", "area_percent_of_strongest": "<1", "kinetic_energy_and_motion": "O 93%; stretches Nb–O"}, {"frequency_cm-1": 898, "symmetry": "A", "area_percent_of_strongest": "<1", "kinetic_energy_and_motion": "O 98%; stretches Nb–O and Ta–O"}], "optical_modes_by_where_symmetry_allows_them": {"Raman and infrared": "19A + 19E"}, "mean_electronic_permittivity": 4.86}, "ground_state": {"method": "r²SCAN", "program": "dft", "energy_above_hull_meV_per_atom": 1, "magnetic_order": "none"}, "notes_on_the_results": {"notes": ["The line at 154 cm⁻¹ is 75% as strong as the strongest, so the calculation's error could make them change places.", "In the vibration at 619 cm⁻¹, with the largest move of an atom taken as 0.1 Å, the first-order changes of length include −0.08 to +0.10 Å for Nb–O (1.88 to 2.12 Å long, and changing most at 1.89), −0.07 to +0.10 Å for Ta–O (1.89 to 2.11 Å long, and changing most at 1.89) and −0.04 to −0.01 Å for Li–O (2.04 to 2.26 Å long, and changing most at 2.04).", "A separate calculation of its harmonic spectrum, by frozen waves, found no imaginary mode at its own wavevectors."]}, "run_times": {"this_property": ["r²SCAN DFPT Γ-point phonons, permittivity and Born charges with their ground state (20 atoms, 49 k-points, further k-points of its own for the field's response): 37 s on 16 vCPUs (AMD EPYC).", "r²SCAN DFPT Raman tensors and χ⁽²⁾ with their ground state (20 atoms, 3×3×3 k-mesh, 6×6×6 k-mesh for the density and further k-points of its own for the field's response): 68 s on 16 vCPUs (AMD EPYC).", "Together these used 28 vCPU-minutes."]}}